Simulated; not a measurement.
{"formula": "KTaWO6", "space_group": "Ima2", "property": "electric field gradients and quadrupole couplings", "method": {"name": "r²SCAN", "program": "dft", "known_error": "In our tests on 74 crystals, 83 quadrupole couplings of various elements lay typically 10% from the measured ones, and within 25% four times in five, though small ones can be far off."}, "notes": ["The gradients are for atoms at rest. Vzz is the tensor's principal value of largest size. A coupling is the size of eQVzz/h, for the isotope's tabulated quadrupole moment Q (Stone, IAEA, INDC(NDS)-0833, 2021). A site's number counts its element's sites in the structure's order.", "Spin–orbit coupling is left out, which can move the gradients at and beside Ta and W. In our tests it moved some heavy elements' by next to nothing, and Bi's in Bi₂Se₃ by over half.", "We haven't compared a gradient at W with measurement, so the known error doesn't cover it.", "The remaining notes are on the crystal's structure and ground state.", "In a wide-gap oxide of Ti, V, Nb, Ta, Mo or W, the gap in r²SCAN is typically 0 to 15% below the measured edge of absorption, by our tests."], "values": {"sites": {"K": {"Vzz_1e21_V_per_m2": 2.17, "asymmetry": 0.16, "Vzz_axis": "at 71° to its shortest bond (to O)", "isotope": "39K", "quadrupole_coupling_size_MHz": 3.16, "highest_NQR_line_MHz": 1.59}, "Ta": {"Vzz_1e21_V_per_m2": -9.84, "asymmetry": 0.53, "isotope": "181Ta", "quadrupole_coupling_size_MHz": 754, "highest_NQR_line_MHz": 157}, "W": {"Vzz_1e21_V_per_m2": 36.6, "asymmetry": 0.06}, "O1": {"Vzz_1e21_V_per_m2": 0.83, "asymmetry": 0.39, "isotope": "17O", "quadrupole_coupling_size_MHz": 0.512, "highest_NQR_line_MHz": 0.149}, "O2": {"Vzz_1e21_V_per_m2": 2.18, "asymmetry": 0.19, "isotope": "17O", "quadrupole_coupling_size_MHz": 1.35, "highest_NQR_line_MHz": 0.402}, "O3": {"Vzz_1e21_V_per_m2": 3.12, "asymmetry": 0.19, "isotope": "17O", "quadrupole_coupling_size_MHz": 1.93, "highest_NQR_line_MHz": 0.576}, "O4": {"Vzz_1e21_V_per_m2": 2.95, "asymmetry": 0.13, "isotope": "17O", "quadrupole_coupling_size_MHz": 1.83, "highest_NQR_line_MHz": 0.546}}}, "structure": {"cell": {"a": 7.33, "b": 10.117, "c": 7.619}, "sites": [["K", "4b", 0.25, 0.1652, 0], ["Ta", "4a", 0, 0, 0.3751], ["W", "4b", 0.25, 0.7413, 0.1554], ["O", "4b", 0.25, 0.0694, 0.3611], ["O", "4b", 0.25, 0.6774, 0.3699], ["O", "8c", 0.0691, 0.6293, 0.6852], ["O", "8c", 0.069, 0.6298, 0.051]], "relaxed_in": "r²SCAN", "starting_structure": "a calculated one from the Alexandria database"}, "ground_state": {"method": "r²SCAN", "program": "dft", "energy_above_hull_meV_per_atom": 0, "magnetic_order": "none"}, "run_times": {"this_property": ["r²SCAN single point with electric field gradients (18 atoms, 5×5×5 k-mesh): 35 s on 4 vCPUs (Intel Xeon)."]}}